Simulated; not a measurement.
{"formula": "Rb2NaInF6", "space_group": "Fm-3m", "property": "effective masses", "method": {"name": "r²SCAN without spin–orbit coupling or phonons, as the bare bands' conductivity masses, averaged over each edge's carriers at 300 K", "program": "The DFT code and BoltzTraP2 26.3.1", "known_error": "We have no test on bands as narrow as its holes', whose masses depend strongly on the functional, and whose real carriers often hop as small polarons, while in our tests the electrons' masses of 12 semiconductors were 8% off HSE06's."}, "notes": ["The distance to the next band is the least at one k-point, among the states within 0.1 eV of the edge.", "The remaining notes are on the crystal's structure and ground state.", "The gap of a halide in r²SCAN is typically 25 to 35% too narrow, by our tests."], "structure": {"cell": {"a": 8.659}, "sites": [["Rb", "8c", 0.25, 0.25, 0.25], ["Na", "4a", 0, 0, 0], ["In", "4b", 0.5, 0.5, 0.5], ["F", "24e", 0.2602, 0, 0]], "relaxed_in": "r²SCAN", "starting_structure": "a calculated one from the Open Quantum Materials Database"}, "values": {"electron_mass_mₑ": 0.59, "electron_density_of_states_mass_mₑ": 0.58, "effective_density_of_conduction_states_at_300_K_per_cm3": 1.1e+19, "conduction_bottom_at": "Γ", "distance_to_the_next_conduction_band_eV": 3.68, "hole_mass_mₑ": 10, "hole_density_of_states_mass_mₑ": 37, "effective_density_of_valence_states_at_300_K_per_cm3": 5.7e+21, "valence_top_at": "L", "distance_to_the_next_valence_band_eV": 0.0}, "ground_state": {"method": "r²SCAN", "program": "dft", "energy_above_hull_meV_per_atom": 0, "magnetic_order": "none"}, "notes_on_the_results": {"notes": ["Two bands meet at the valence top, to within 5 meV.", "The remaining notes are on the crystal's structure and ground state.", "The crystal's relaxation began in space group I4/m with 10 atoms in the primitive cell, and ended within 0.03 Å of the higher symmetry of space group Fm-3m."]}, "run_times": {"this_property": ["r²SCAN single point with band energies (10 atoms, 4×4×4 k-mesh, bands at 52 k-points): 13 s on 4 vCPUs (Intel Xeon).", "r²SCAN single point with band energies, 4 runs (10 atoms, 4×4×4 k-mesh): from 8 s (bands at 272 k-points) to 13 s (bands at 300 k-points) on 16 vCPUs, summing to 38 s.", "BoltzTraP2, band interpolation and Boltzmann transport (10 atoms, 12 bands, 584 irreducible k-points): 13 s on 4 vCPUs (AMD EPYC).", "Together these used 12 vCPU-minutes."]}}